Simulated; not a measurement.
{"formula": "Rb2SnAsH", "space_group": "P2_1/m", "property": "Bader charges", "method": {"name": "r²SCAN+rVV10, with Bader's analysis of the density", "program": "our DFT code", "known_error": "In our tests on over 100 crystals, our DFT code's and VASP's mean charges of an element differed by 0.01 e in the median, and by about 0.3 e at most, in perchlorates, where our DFT code's match a calculation with all the electrons."}, "notes": ["A Bader charge is not an oxidation state: in a salt it's usually smaller, and in an alloy it also counts how the atoms share the space.", "Our own script averages the atoms' charges, and gives any maximum of the density on a bond between two like atoms of a non-metal or metalloid to those atoms.", "The values leave out spin–orbit coupling."], "caution": "The crystal's structure or ground state is in some doubt; see the notes after the results.", "values": {"mean_charges_e": {"Rb": 0.75, "Sn": 0.24, "As": -1.2, "H": -0.53}, "mean_basin_volumes_Å3": {"Rb": 30.9, "Sn": 36.9, "As": 43.5, "H": 12.6}}, "structure": {"cell": {"a": 6.907, "b": 4.174, "c": 10.957, "beta": 101.4}, "sites": [["Rb", "2e", 0.205, 0.25, 0.4016], ["Rb", "2e", 0.7183, 0.25, 0.9418], ["Sn", "2e", 0.685, 0.25, 0.3056], ["As", "2e", 0.1593, 0.25, 0.799], ["H", "2e", 0.4352, 0.25, 0.2071]], "relaxed_in": "r²SCAN+rVV10", "starting_structure": "a calculated one from the Alexandria database"}, "ground_state": {"method": "r²SCAN+rVV10", "program": "our DFT code", "energy_above_hull_meV_per_atom": 0, "magnetic_order": "none"}, "notes_on_the_results": {"notes": ["The remaining notes are on the crystal's structure and ground state.", "At its size, the gap in r²SCAN+rVV10 is typically 20 to 40% too narrow, by our tests, and can be under half the real one."]}, "run_times": {"this_property": ["Our DFT code, r²SCAN+rVV10 single point with Bader charges (10 atoms, 140 k-points): 8 s on 16 vCPUs (AMD EPYC)."]}}